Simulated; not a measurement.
{"formula": "Ti3Rh2Cu", "space_group": "Cmmm", "property": "optical response and colour of a metal", "method": {"name": "r²SCAN", "program": "dft", "known_error": "In our tests on 21 metals, its reflectance near 633 nm missed the measured one by 4 percentage points in the median, but by 19 to 28 in copper, TiN and AuAl₂, and in an earlier test by 38 in VN."}, "notes": ["The spectrum is that of independent particles, without local fields or spin–orbit coupling. The free electrons' damping isn't calculated, but taken as 0.1 eV. The transitions between bands are smeared by 0.1 eV, and their lifetimes, which would smooth peaks and dips, are left out.", "A reflectance is a flat surface's at normal incidence, and the colour is that of its mirror reflection in daylight. They and ε are means over polarisations. The film is free-standing and has that mean ε, and the sunlight is AM1.5G. The sphere is far smaller than the wavelength, and a value for a range is a mean over photon energy. The dip is the lowest clear local minimum from 390 to 750 nm, and its place is only rough.", "The lowest plasmon is taken as the first energy at which ε₁ rises through zero with an ε₂ under 2, or under 5 if that zero is sharp. The strongest peak of energy loss can lie far higher. Over 8 eV ε₁ often grazes zero, so the plasmon can be many eV wide, and another zero could have counted. Its energy hasn't been tested against measurement."], "structure": {"cell": {"a": 4.368, "b": 13.214, "c": 3.029}, "sites": [["Ti", "2a", 0, 0, 0], ["Ti", "4i", 0, 0.3367, 0], ["Rh", "4j", 0, 0.1686, 0.5], ["Cu", "2c", 0.5, 0, 0.5]], "relaxed_in": "r²SCAN", "starting_structure": "a calculated one from the Alexandria database"}, "values": {"unscreened_plasma_energy_of_free_electrons_eV": 3.99, "least_unscreened_plasma_energy_over_polarisations_eV": 3.37, "polarisation_of_plasmon_and_onset": "along c", "lowest_plasmon_eV": 13.75, "interband_onset_eV": null, "reflectance_percent": {"450 nm": 42, "550 nm": 40, "633 nm": 46, "650 nm": 49}, "permittivity_at_633_nm": {"ε1": -0.67, "ε2": 11}, "dip_in_reflectance": {"wavelength_nm": 510, "reflectance_percent": 38}, "interband_ε2": {"0.5 eV": 69, "0.75 eV": 65, "1 eV": 48, "1.25 eV": 36, "1.5 eV": 21, "2 eV": 11, "3 eV": 16, "5 eV": 13}, "plasmonic_quality_−ε1/ε2_at_633_nm": 0.06, "colour_CIELAB": {"L*": 70, "a*": 6, "b*": -1, "C*": 6}, "sunlight_absorbed_by_an_opaque_piece_percent": 42, "daylight_through_a_10_nm_film_percent": 37, "width_of_hyperbolic_range_eV": 0.0, "absorption_of_a_small_sphere_in_water_um2_per_um3": {"400 to 700 nm": 14, "700 to 1350 nm": 5.3}, "mean_interband_ε2_from_800_to_2500_nm": 48}, "ground_state": {"method": "r²SCAN", "program": "dft", "energy_above_hull_meV_per_atom": 42, "magnetic_order": "none"}, "notes_on_the_results": {"notes": ["The free electrons' plasma energy is 3.99 eV (3.9 along a, 3.4 along b and 4.6 along c). The plasmon is given for light polarised along c, where the crystal conducts best. That polarisation's ε₁ first rises through zero at 1.87 eV, but with an ε₂ of 13 that is too damped to count as a plasmon. The lowest zero that is sharp, or has little loss, is the plasmon at 13.75 eV.", "Up to 8 eV, the mean ε₂ of the transitions between bands has a local peak of 23 at 3.8 eV. For light polarised along c, the ε₂ of the transitions between bands is already over 1 at 0.3 eV, the lowest energy that is looked at, so no onset is given. A clear window, in which it stays under 1 just above the plasmon, is looked for only where the plasmon lies under 5 eV.", "At 633 nm, by axis, ε is −1.8 + 11i along a, −2.4 + 11i along b and 2.2 + 12i along c. Depending on the polarisation, it reflects 48% along a, 49% along b and 42% along c, a contrast of 6 points by the unrounded values.", "Between 0.5 and 5 eV, a small sphere of it in water absorbs with its most prominent peak at 1.94 eV, where its cross-section for each volume is 17 μm² per μm³ and ε is −2.9 + 11i for the polarisation that absorbs most. By 5 eV that cross-section has risen further, to 39. The sphere's plasmon needs ε₁ near −3.5 and a small ε₂.", "From 0.49 eV to 0.83 eV, ε₁ is negative for one polarisation and positive for another, and that is the widest of several such stretches. But to count as hyperbolic it has to be larger in size than ε₂ in both, and no such range is 0.05 eV wide. Within that stretch it comes nearest at 0.68 eV, where ε is −0.68 + 72i along a, 14 + 74i along b and −40 + 65i along c."]}, "run_times": {"this_property": ["r²SCAN single point with independent-particle optics (6 atoms, 672 k-points, 336-point k-mesh for the optics, 100 bands, k·p interpolation between the k-points): 92 s on 4 vCPUs (Intel Xeon)."]}}